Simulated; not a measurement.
{"formula": "K2NpSnCl8", "space_group": "P2/m", "property": "orbital make-up of the electronic states", "method": {"name": "r²SCAN+U (U = 1 eV on Np), with Löwdin's projections of the states", "program": "dft", "known_error": "We haven't tested it with a U on an f shell, and without a U another choice of orbitals often changes a share by 10 to 60% of itself, and typically moves a centre by 0.1 eV, or by 0.3 for an early metal's d and 0.7 for a metal's p."}, "notes": ["The DFT code projects the states on free atoms' orbitals, made orthogonal by Löwdin's method, and our own script averages over energy, so counts and shares are approximate.", "A shell's centre is the mean energy of the middle 80% of its filled states, over all its element's atoms, and its marks are the means around their 10% and 90% points. Its count includes its share of the bonds, so a formally empty shell has one too.", "Energies are from the valence-band top, and states are counted down to −12 eV, or −17 for K 3p, Np 6d, Sn 5s, Sn 5p and Cl 3p. A shell may have gaps between its marks, so its centre is a mean and needn't be a level. Weight in a distant band can pull a mark far out, and the centre too.", "The U lowers the filled states of the shell that it acts on and raises the empty ones, so these figures depend on its size.", "In reality the 5f states of Np are much changed by spin–orbit coupling and by correlation, which are left out, so their figures are only a rough guide.", "The shares of the highest filled and the lowest empty state are means over any states that are degenerate with them. Those within 0.3 eV can differ, since a flatter band nearby can outweigh that state.", "The rest of the states lies in shells that aren't named, such as most elements' outer s, or in no orbital, as between the atoms. Most metals' empty p shells aren't projected on, so their neighbours' counts and shares take in part of that weight.", "The d shell of Np is wide enough to take in part of the neighbours' states, so its weight in the filled states can be too high.", "These states are calculated without spin–orbit coupling, which would split Sn 5p.", "The remaining notes are on the crystal's structure and ground state.", "The ground state's moments on neptunium are the spins alone, without the orbital moments that spin–orbit coupling brings. The real moments on neptunium, and their order, may be quite different, or they may vanish.", "r²SCAN+U can choose the wrong magnetic order, or give one to a crystal that really has none."], "caution": "The crystal's structure or ground state is in some doubt; see the notes after the results.", "values": {"filled_shells": {"K 3p": {"electrons_per_atom": 6.0, "centre_eV": -12.37, "lower_mark_eV": -12.4, "upper_mark_eV": -12.3}, "Np 6d": {"electrons_per_atom": 2.1, "centre_eV": null, "lower_mark_eV": null, "upper_mark_eV": -2.9}, "Np 5f": {"electrons_per_atom": 3.8, "centre_eV": -2.05, "lower_mark_eV": -2.9, "upper_mark_eV": -1.4}, "Sn 5s": {"electrons_per_atom": 1.9, "centre_eV": -4.57, "lower_mark_eV": -6.9, "upper_mark_eV": -0.2}, "Sn 5p": {"electrons_per_atom": 1.2, "centre_eV": null, "lower_mark_eV": null, "upper_mark_eV": -2.3}, "Cl 3p": {"electrons_per_atom": 5.5, "centre_eV": -2.52, "lower_mark_eV": -3.8, "upper_mark_eV": -1.3}}, "shares_within_0.3_eV_of_the_valence_band_top_percent": {"Cl 3p": 65, "Sn 5s": 27, "Np 5f": 3, "Np 6d": 2, "the rest": 3}, "shares_within_0.3_eV_of_the_conduction_band_bottom_percent": {"Np 5f": 84, "Cl 3p": 13, "the rest": 2}, "shares_of_the_highest_filled_state_percent": {"Cl 3p": 65, "Sn 5s": 26, "Np 5f": 7, "the rest": 2}, "shares_of_the_lowest_empty_state_percent": {"Np 5f": 87, "Cl 3p": 11, "the rest": 2}, "other_spins_edge_below_the_valence_band_top_eV": 0.03, "other_spins_edge_above_the_conduction_band_bottom_eV": 0.74, "top_and_bottom_have_opposite_spins": false}, "structure": {"cell": {"a": 6.614, "b": 8.742, "c": 7.006, "beta": 92.16}, "sites": [["K", "2i", 0, 0.2537, 0], ["Np", "1g", 0.5, 0, 0.5], ["Sn", "1h", 0.5, 0.5, 0.5], ["Cl", "2m", 0.2772, 0, 0.1862], ["Cl", "2n", 0.2572, 0.5, 0.1839], ["Cl", "4o", 0.2797, 0.2242, 0.6346]], "relaxed_in": "r²SCAN+U (U = 1 eV on Np)", "starting_structure": "a calculated one from the Alexandria database"}, "ground_state": {"method": "r²SCAN+U", "program": "dft", "energy_above_hull_meV_per_atom": 105, "magnetic_order": "ferromagnetic", "kind_of_order_is_decided_in_this_method": false}, "notes_on_the_results": {"notes": ["Part of Np 6d lies far down, among the s bands, which pull its lower mark down to −15.1 eV, and can pull its centre too, which comes out at −5.66 eV, so neither is given as a value.", "Part of Sn 5p lies far down, among the s bands, which pull its lower mark down to −14.4 eV, and can pull its centre too, which comes out at −4.67 eV, so neither is given as a value.", "The highest energy at which K 3p holds most of the states is −12.19 eV, and the next band begins 5.95 eV above that.", "The remaining notes are on the crystal's structure and ground state.", "The magnetic order is undecided, since the lowest states are too close to rank with confidence.", "The electrons with a U may settle in several states, and this is the lowest that a search found in this cell."]}, "run_times": {"this_property": ["r²SCAN+U single point with density of states (12 atoms, 48 k-points, 504-point k-mesh for the density of states, spin-polarised): 86 s on 16 vCPUs (Intel Xeon)."]}}